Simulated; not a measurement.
{"formula": "K4Ce3VO8", "space_group": "R-3m", "property": "electric field gradients and quadrupole couplings", "method": {"name": "r²SCAN+U (U = 1 eV on Ce and 1 eV on V)", "program": "dft", "known_error": "In our tests on 74 crystals, none a known magnet or with a U, 83 quadrupole couplings lay typically 10% from the measured ones, but small ones can be far off, and in four salts with nearly degenerate d orbitals Fe's Mössbauer splittings were mostly 1.6 to 3 times too large."}, "notes": ["The gradients are for atoms at rest. Vzz is the tensor's principal value of largest size. A coupling is the size of eQVzz/h, for the isotope's tabulated quadrupole moment Q (Stone, IAEA, INDC(NDS)-0833, 2021). A site's number counts its element's sites in the structure's order.", "Spin–orbit coupling is left out, which can move the gradients at and beside Ce. In our tests it moved some heavy elements' by next to nothing, and Bi's in Bi₂Se₃ by over half.", "The gradients are those of the magnetic state, whose order, uneven filling of the orbitals or slight distortion can give a site a gradient or an asymmetry that the structure's symmetry forbids. Where it makes a site's atoms differ, the largest is given. An NQR line leaves out the hyperfine field of that order, which would split it.", "The remaining notes are on the crystal's structure and ground state.", "r²SCAN+U can choose the wrong magnetic order, or give one to a crystal that really has none."], "caution": "Some of these results are doubtful; see the notes after them.", "values": {"sites": {"K1": {"Vzz_1e21_V_per_m2": -2.75, "asymmetry": 0.0, "isotope": "39K", "quadrupole_coupling_size_MHz": 4.01, "highest_NQR_line_MHz": 2.01}, "K2": {"Vzz_1e21_V_per_m2": -3.66, "asymmetry": 0.21, "isotope": "39K", "quadrupole_coupling_size_MHz": 5.34, "highest_NQR_line_MHz": 2.69}, "Ce": {"Vzz_1e21_V_per_m2": null}, "V": {"Vzz_1e21_V_per_m2": 0.03}, "O1": {"Vzz_1e21_V_per_m2": 1.11, "asymmetry": 0.0, "isotope": "17O", "quadrupole_coupling_size_MHz": 0.69, "highest_NQR_line_MHz": 0.207}, "O2": {"Vzz_1e21_V_per_m2": 3.09, "asymmetry": 0.41, "isotope": "17O", "quadrupole_coupling_size_MHz": 1.91, "highest_NQR_line_MHz": 0.556}}}, "structure": {"cell": {"a": 7.041, "c": 18.551}, "sites": [["K", "3a", 0, 0, 0], ["K", "9e", 0.5, 0, 0], ["Ce", "9d", 0.5, 0, 0.5], ["V", "3b", 0, 0, 0.5], ["O", "6c", 0, 0, 0.2318], ["O", "18h", 0.1646, 0.8354, 0.5625]], "relaxed_in": "r²SCAN+U (U = 1 eV on Ce and 1 eV on V)", "starting_structure": "a calculated one from the Alexandria database"}, "ground_state": {"method": "r²SCAN+U", "program": "dft", "energy_above_hull_meV_per_atom": 86, "magnetic_order": "ferromagnetic", "kind_of_order_is_decided_in_this_method": false}, "notes_on_the_results": {"notes": ["In 10²¹ V/m², Vzz comes out as +17.6 (asymmetry 0.35) at Ce. That isn't given as a value, since the f shell may be partly filled, and this calculation can't be relied on for which of its orbitals are filled.", "By Löwdin's projections, V's d orbitals hold 3.50 electrons, and dxy + dx²−y² − (dxz + dyz)/2 − dz² is −0.14, with z along the axis of Vzz. These counts move charge from anions to cations, so they compare only between sites with like neighbours, and to about 0.03 electron. A positive imbalance makes Vzz more positive, but uneven p orbitals, which aren't counted, often outweigh it.", "At K1, K2, O1 and O2, a coarser mesh of k-points may change the gradient by up to a quarter, or by 0.04 × 10²¹ V/m² where it is small.", "At V the asymmetry comes out as 0.00, with Vzz along c, and 51V's coupling and highest NQR line as 0.035 and 0.008 MHz. Only Vzz is given as a value, and it shows only that the gradient is near zero, since in a metal so small a one may be mostly the k-mesh's noise.", "The remaining notes are on the crystal's structure and ground state.", "The lowest calculated mixture of competing phases rests on the fitted energy of V, with which that metal's compounds are usually off by 0.1 eV for each of its atoms, and seldom by over 0.3. Alloys and other metal-rich compounds of V are left out in r²SCAN+U, and one of them might lower the mixture.", "The magnetic order is undecided, since the lowest states are too close to rank with confidence.", "The electrons with a U may settle in several states, and this is the lowest that a search found in this cell.", "The ground state's Fermi level lies less than 0.1 eV below a gap of about 1.4 eV, with 1 hole between them for every 16 atoms.", "The crystal comes out as a metal with its U, which suits insulators: a U favours moments, and an order of charges or orbitals that would open a gap can be missed."]}, "run_times": {"this_property": ["r²SCAN+U single point with electric field gradients, 2 runs (16 atoms, spin-polarised): 71 s (7×7×7 k-mesh) and 1.7 min (9×9×9 k-mesh) on 16 vCPUs (Intel Xeon).", "r²SCAN+U single point (16 atoms, 1,024 k-points, spin-polarised): 1.9 min on 16 vCPUs (Intel Xeon).", "Together these used 77 vCPU-minutes."]}}